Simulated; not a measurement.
{"formula": "Cu8Sb", "space_group": "I4/mmm", "property": "relaxed structure and formation energy", "method": {"name": "r²SCAN", "program": "dft", "known_error": "On alloys and other crystals with few anions or none in our tests, it missed measured formation enthalpies by 0.05 eV per atom and volumes by 1.5% on average. Its competing phases and elements may have used any of our builds. Put on one zero, their energies agreed within 0.13 meV per atom in nine of ten, but about one magnetic run in fifty ended in another state."}, "notes": ["A learned potential took the relaxation's first steps, and DFT finished it. No distortion of lower symmetry was looked for, except any that an order of spins or orbitals brings, so the crystal may be unstable against one.", "The values with spin–orbit coupling rest on a further run, with no atom moved. All the others leave it out.", "The hull is built from a list of measured and predicted phases of these elements, in the same method. Most of those were relaxed by a learned potential and then loosely by DFT, which in a few left the potential's cell as it was.", "In our tests the cohesive energies of 22 transition metals missed by 0.4 eV per atom on average, and a compound carries its elements' errors in proportion.", "The states at the Fermi level are averaged over about 0.1 eV.", "A label such as Cu1 counts that element's sites, in the structure's order.", "The formation energy is relative to fcc Cu and rhombohedral Sb.", "Our list of phases has no other structure of this formula, so none was compared."], "structure": {"cell": {"a": 7.815, "c": 3.741}, "sites": [["Cu", "8h", 0.3256, 0.3256, 0], ["Cu", "8i", 0.3417, 0, 0], ["Sb", "2a", 0, 0, 0]], "relaxed_in": "r²SCAN", "before_relaxation": {"source": "a calculated one from the Alexandria database", "space_group": "I4/mmm", "cell": {"a": 7.899, "c": 3.807}, "sites": [["Cu", "8h", 0.326, 0.326, 0], ["Cu", "8i", 0.3418, 0, 0], ["Sb", "2a", 0, 0, 0]]}}, "values": {"formation_energy_eV_per_atom": 0.063, "energy_above_hull_meV_per_atom": 63, "cohesive_energy_eV_per_atom": 3.68, "band_gap_eV": 0.0, "states_at_fermi_level_per_eV_per_atom": 0.31, "unenhanced_sommerfeld_coefficient_mJ_per_K2_per_mol_of_atoms": 0.74, "density_g_per_cm3": 9.16, "volume_Å3_per_atom": 12.69, "magnetic_order": "none", "formation_energy_with_spin_orbit_eV_per_atom": 0.064, "band_gap_with_spin_orbit_eV": 0.0, "states_at_fermi_level_with_spin_orbit_per_eV_per_atom": 0.31, "dimensions_of_bonding": 3, "is_polar": false, "nearest_neighbours_Å": {"Cu–Cu": 2.47, "Cu–Sb": 2.67}, "neighbours": {"Cu1": "10 Cu at 2.51 to 2.73 Å and 2 Sb at 2.69 Å [cuboctahedron]", "Cu2": "11 Cu at 2.47 to 2.66 Å and 1 Sb at 2.67 Å [cuboctahedron]", "Sb": "12 Cu (4 at 2.67 and 8 at 2.69 Å) [cuboctahedron]"}, "shortest_distances_of_other_pairs_Å": {"Sb–Sb": 3.74}, "lowest_mixture_of_other_formulas": [{"formula": "Cu", "share_of_atoms": 0.889}, {"formula": "Sb", "share_of_atoms": 0.111}], "energy_above_that_mixture_meV_per_atom": 63}, "notes_on_the_results": {"notes": ["No lower state came from starting with parallel spins."]}, "run_times": {"relaxation_and_ground_state": ["The learned potential PET-MAD, first guess at the structure, which DFT may not use (9 atoms): 16 s on 4 vCPUs (Intel Xeon).", "r²SCAN single point, 5 runs (9 atoms): from 16 s (81 k-points, spin-polarised) to 41 s (1,029 k-points) on 4 vCPUs (Intel Xeon), summing to 2.1 min.", "r²SCAN relaxation (9 atoms, 320 k-points, 7 steps): 26 s on 4 vCPUs (Intel Xeon).", "r²SCAN relaxation (9 atoms, 1,029 k-points, 5 steps): 12 s on 16 vCPUs (Intel Xeon).", "r²SCAN single point with band energies (9 atoms, 375 k-points, bands at 229 k-points): 20 s on 16 vCPUs (AMD EPYC).", "r²SCAN single point with density of states (9 atoms, 192 k-points, 1,536-point k-mesh for the density of states): 35 s on 4 vCPUs (Intel Xeon).", "r²SCAN+SOC single point with density of states (9 atoms, 192 k-points, 1,536-point k-mesh for the density of states): 18 s on 16 vCPUs (AMD EPYC).", "Together these used 27 vCPU-minutes."]}}